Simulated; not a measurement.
{"formula": "HfZn11Al", "space_group": "C2/m", "property": "Bader charges", "method": {"name": "r²SCAN, with Bader's analysis of the density", "program": "our DFT code", "known_error": "In our tests on over 100 crystals, our DFT code's and VASP's mean charges of an element differed by 0.01 e in the median, and by about 0.3 e at most, in perchlorates, where our DFT code's match a calculation with all the electrons."}, "notes": ["Sites are numbered by element in the order of the structure's list, and are given only where an element's atoms differ by 0.05 e or more.", "A Bader charge is not an oxidation state: in a salt it's usually smaller, and in an alloy it also counts how the atoms share the space.", "Our own script averages the atoms' charges, and gives any maximum of the density on a bond between two like atoms of a non-metal or metalloid to those atoms.", "Electrons between the atoms, as in an electride, count as an atom's unless the density has a maximum there.", "The values leave out spin–orbit coupling."], "values": {"mean_charges_e": {"Hf": 1.42, "Zn": -0.23, "Al": 1.15}, "charges_of_unlike_sites_e": {"Zn1": -0.37, "Zn2": -0.11, "Zn3": -0.32, "Zn4": -0.18}, "mean_basin_volumes_Å3": {"Hf": 16.9, "Zn": 14.9, "Al": 9.7}}, "structure": {"cell": {"a": 5.173, "b": 12.143, "c": 6.57, "beta": 112.78}, "sites": [["Hf", "2a", 0, 0, 0], ["Zn", "2d", 0, 0.5, 0.5], ["Zn", "4e", 0.25, 0.25, 0], ["Zn", "8j", 0.1026, 0.3933, 0.2109], ["Zn", "8j", 0.1756, 0.1765, 0.3503], ["Al", "2c", 0, 0, 0.5]], "relaxed_in": "r²SCAN", "starting_structure": "a calculated one from the Alexandria database"}, "ground_state": {"method": "r²SCAN", "program": "our DFT code", "energy_above_hull_meV_per_atom": 29, "magnetic_order": "none"}, "run_times": {"this_property": ["Our DFT code, r²SCAN single point with Bader charges (13 atoms, 480 k-points): 30 s on 16 vCPUs (AMD EPYC)."]}}